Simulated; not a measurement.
{"formula": "Hf2CBrCl", "space_group": "P3m1", "property": "one free layer's structure and bands, and the energy to peel it off the crystal", "method": {"name": "r²SCAN+rVV10", "program": "dft", "known_error": "In our tests its exfoliation energies lay within the wide scatter of measurements for three crystals and 35% under the one measurement for a fourth, and of gapless layers only graphene has been compared, whose work function it put 0.3 eV too low."}, "notes": ["The layer is polar, so its work functions are for its lower face and then its upper one, by the heights in its structure.", "The layer's values leave out spin–orbit coupling.", "The shortest contact between the crystal's layers is Br–Cl.", "The layer was relaxed with about 14 Å of vacuum between its images, keeping its symmetry, and wasn't tested for distortions or unstable vibrations. Its cell is converged to about 0.3% by its stress, with any steps made between relaxations in fixed cells.", "The space group and the ground state are the bulk crystal's, as are the sizes of the errors in the later notes, though their warnings about the method hold for the layer too."], "caution": "Some of these results are doubtful; see the notes after them.", "values": {"exfoliation_energy_meV_per_Å2": 18.9, "exfoliation_energy_meV_per_atom": 38, "layer_band_gap_eV": 0.0, "layer_band_overlap_eV": 0.53, "layer_work_function_eV": [3.82, 3.57], "layer_step_in_vacuum_level_eV": 0.25, "layer_magnetic_order": "none", "layer_thickness_between_outermost_nuclei_Å": 6.01, "layer_strain_when_freed_percent": 0.0, "layer_spacing_in_the_crystal_Å": 9.17, "shortest_contact_between_layers_Å": 3.72}, "structure": {"free_layer": {"layer_group_in_its_standard_setting": "p3m1", "cell": {"a": 3.418, "b": 3.418, "gamma": 120.0}, "columns": ["element", "x", "y", "height_Å"], "atoms": [["Hf", 0.3333, 0.6667, -1.241], ["Hf", 0.0, 0.0, 1.067], ["C", 0.6667, 0.3333, -0.091], ["Br", 0.3333, 0.6667, 3.007], ["Cl", 0.0, 0.0, -3.007]], "relaxed_in": "r²SCAN+rVV10"}, "bulk_crystal": {"cell": {"a": 3.418, "c": 9.17}, "sites": [["Hf", "1a", 0, 0, 0], ["Hf", "1b", "1/3", "2/3", 0.2515], ["C", "1c", "2/3", "1/3", 0.1251], ["Br", "1a", 0, 0, 0.4628], ["Cl", "1b", "1/3", "2/3", 0.8071]], "relaxed_in": "r²SCAN+rVV10", "starting_structure": "a calculated one from the Open Quantum Materials Database"}}, "ground_state": {"method": "r²SCAN+rVV10", "program": "dft", "energy_above_hull_meV_per_atom": 3, "magnetic_order": "none"}, "notes_on_the_results": {"notes": ["The layer's bands overlap only slightly, and the method makes gaps too narrow, so the real layer may have one."]}, "run_times": {"this_property": ["r²SCAN+rVV10 single point, 7 runs (5 atoms): from 9 s (256 k-points, cell with vacuum) to 64 s (2,048 k-points) on 4 vCPUs (Intel Xeon), summing to 3.3 min.", "r²SCAN+rVV10 single point (5 atoms, 2,048 k-points): 34 s on 16 vCPUs (Intel Xeon).", "r²SCAN+rVV10 relaxation in a fixed cell, 2 runs (5 atoms, 256 k-points, cell with vacuum): 5 s (4 steps) and 5 s (5 steps) on 16 vCPUs (AMD EPYC).", "r²SCAN+rVV10 single point with band energies, 2 runs (5 atoms, 256 k-points, cell with vacuum): 10 s (bands at 168 k-points) and 10 s (bands at 423 k-points) on 16 vCPUs.", "r²SCAN+rVV10 single point with band energies, 2 runs (5 atoms, 256 k-points, cell with vacuum): 14 s (bands at 32 k-points) and 16 s (bands at 24 k-points) on 4 vCPUs (Intel Xeon).", "Together these used 32 vCPU-minutes."]}}